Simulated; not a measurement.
{"formula": "K2Mg2BiSb", "space_group": "P4mm", "property": "refractive index and optical absorption", "method": {"name": "r²SCAN+rVV10 by independent particles, moved to HSE06's gap, without excitons, local fields, phonons or spin–orbit coupling", "program": "dft", "known_error": "In our tests on 54 crystals with direct gaps over 1.2 eV, it missed the refractive index measured below the gap by 3% on average, while Abbe numbers were about a quarter too high, and absorption near the edge was often only half the measured."}, "notes": ["If p, d or f levels of Bi and Sb form a band edge, spin–orbit coupling mixes them, which can shrink the spread between polarisations.", "The onsets share the error of HSE06's gap. In our tests on 56 compounds of Tl, Pb or Bi, HSE06 without spin–orbit coupling missed the measured gap by 0.5 eV on average, and was usually too wide.", "The remaining notes are on the crystal's structure and ground state.", "Without spin–orbit coupling, the gap in r²SCAN+rVV10 of a compound of Pb, Bi or Po can be far wider than the real one, as it is in PbTe and Bi₂Te₃.", "With spin–orbit coupling a gap in r²SCAN+rVV10 is usually too narrow, so it needn't be nearer the real one than the gap without."], "caution": "Some of these results are doubtful; see the notes after them.", "values": {"refractive_index_at_long_wavelengths": 2.82, "electronic_permittivity": 7.97, "refractive_index_at_589_nm": 3.41, "refractive_index_at_589_nm_by_polarisation": {"across c": 3.42, "along c": 3.38}, "birefringence_at_long_wavelengths": 0.099, "birefringence_at_589_nm": 0.042, "abbe_number": null, "onset_of_direct_absorption_at_1_per_μm_eV": 1.59, "onset_above_band_gap_eV": 0.08, "onset_of_direct_absorption_at_10_per_μm_eV": 2.48, "direct_absorption_at_589_nm_per_μm": 4.4, "efficiency_of_an_ideal_solar_cell_0.5_μm_thick_by_direct_absorption_percent": 28.1}, "structure": {"cell": {"a": 4.837, "c": 8.251}, "sites": [["K", "1a", 0, 0, 0], ["K", "1b", 0.5, 0.5, 0.2964], ["Mg", "2c", 0.5, 0, 0.6533], ["Bi", "1a", 0, 0, 0.4445], ["Sb", "1b", 0.5, 0.5, 0.8524]], "relaxed_in": "r²SCAN+rVV10", "starting_structure": "a calculated one from the Open Quantum Materials Database"}, "ground_state": {"method": "r²SCAN+rVV10", "program": "dft", "energy_above_hull_meV_per_atom": 1, "magnetic_order": "none"}, "notes_on_the_results": {"notes": ["Every transition is moved up by 0.10 eV, which makes the least direct gap 1.52 eV, as in HSE06. That is also its band gap.", "The transition across r²SCAN+rVV10's least direct gap, at Γ, is allowed: its Kane energy 2|p|²/m is 6.56 eV, as a mean over polarisations (9.8 across c and 0.00 along c). That is summed over the 2 transitions within about 0.03 eV of the lowest.", "Some polarisation reaches 1 per μm at 1.56 eV, and at 2.00 eV all of them do, a spread of 0.45 eV. By axis, it is first reached at 1.56 eV across c and 2.00 eV along c.", "Up to 9 eV, the mean ε₂, smoothed by 0.1 eV, has peaks of 21 at 3.6 eV and 13 at 4.6 eV.", "Light of 589 nm lies above the direct gap, so the index there is the real part of a complex one, which we haven't tested and which can change fast with the wavelength. The mean index rises by 0.5240 from 656 to 486 nm, for an Abbe number of 4.6, which doesn't count, since the crystal absorbs at or near those wavelengths.", "Sunlight (AM1.5G) offers 28.5 mA/cm² above the band gap of 1.52 eV, of which a film 500 nm thick on a mirror, with no reflection at its front, absorbs 25.1. With only the radiative loss of a perfect absorber with that gap, a film's efficiency would be 28.1%.", "Spin–orbit coupling, which is left out, narrows the least direct gap by 0.45 eV, and may move the onsets by as much. The absorption at 589 nm could then be much stronger. A solar cell's efficiency could be far from this one."]}, "run_times": {"this_property": ["HSE06 single point with band energies (6 atoms, 72 k-points, bands at 4 k-points): 26 s on 16 vCPUs (Intel Xeon).", "r²SCAN+rVV10 single point with independent-particle optics (6 atoms, 96 k-points, 48-point k-mesh for the optics, 68 bands, k·p interpolation between the k-points): 46 s on 4 vCPUs (Intel Xeon).", "r²SCAN+rVV10 single point with independent-particle optics (6 atoms, 96 k-points, 1 k-point for the optics, 11 empty bands): 24 s on 4 vCPUs (Intel Xeon).", "Together these used 12 vCPU-minutes."]}}